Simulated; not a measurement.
{"formula": "K3Ce3MnS8", "space_group": "R-3m", "property": "plasma frequency and Fermi velocity", "method": {"name": "r²SCAN+rVV10", "program": "The DFT code and BoltzTraP2 26.3.1", "known_error": "In our tests on 28 metals, its plasma frequencies missed the measured ones by 13% in the median and were mostly too high, most of all in the magnets Fe and FeSn, at 1.7 and 2.6 times the measured."}, "notes": ["BoltzTraP2 interpolated the bands from 400 irreducible k-points. The sums over the Fermi surface are at 300 K, without spin–orbit coupling. The plasma frequency is Drude's, unscreened. All electrons are taken to have one mean free path λ, which isn't calculated. Correlations that make electrons heavier are left out.", "These are the figures of the magnetic order that is given, and can change much with that order.", "Where Ce's 4f states lie at the Fermi level, their correlation can make the real velocity and plasma frequency far lower.", "The remaining notes are on the crystal's structure and ground state.", "r²SCAN leaves the 4f electron of trivalent Ce at the Fermi level, which can make an insulator a metal. A partly filled 4f shell has several states in r²SCAN, and a calculation can end in one that is up to 0.1 eV per atom above the lowest.", "Without a U, r²SCAN+rVV10 can turn an insulating sulfide or selenide with moments into a metal, as r²SCAN did GaV₄S₈ in our tests, though most such metals had no gap in HSE06 either.", "r²SCAN+rVV10 can give a metal moments that are too large, or that the real one lacks, and can choose the wrong order."], "caution": "Some of these results are doubtful; see the notes after them.", "values": {"plasma_frequency_eV": 0.19, "rms_fermi_velocity_1e5_m_per_s": 0.17, "resistivity_times_mean_free_path_1e-16_ohm_m2": 310, "lowest_plasma_frequency_eV": 0.06, "highest_plasma_frequency_eV": 0.22, "resistivity_times_mean_free_path_along_best_axis_1e-16_ohm_m2": 211, "resistivity_times_mean_free_path_along_worst_axis_1e-16_ohm_m2": null, "spin_polarisation_of_current_percent": 100}, "structure": {"cell": {"a": 8.059, "c": 21.978}, "sites": [["K", "9d", 0.5, 0, 0.5], ["Ce", "9e", 0.5, 0, 0], ["Mn", "3a", 0, 0, 0], ["S", "6c", 0, 0, 0.2634], ["S", "18h", 0.1621, 0.8379, 0.0646]], "relaxed_in": "r²SCAN+rVV10", "starting_structure": "a calculated one from the Alexandria database"}, "ground_state": {"method": "r²SCAN+rVV10", "program": "dft", "energy_above_hull_meV_per_atom": 69, "magnetic_order": "ferromagnetic", "kind_of_order_is_decided_in_this_method": false}, "notes_on_the_results": {"notes": ["The plasma frequency is 0.22 eV in the ab plane and 0.06 along c, with a root mean square of 0.19.", "The resistivity times λ is 211 × 10⁻¹⁶ Ω m² in the ab plane and 4800 along c, with a harmonic mean of 310. A product of over 999 isn't given as a value, since it is only rough, and the k-mesh's noise can make it far too low.", "The mean plasma frequency is 0.19 eV for the majority spin and 0.00 eV for the minority spin, which add in squares. In these sums the two spins have 1.19 and 0.00 states per eV and atom. With one relaxation time, the current's spin polarisation is 100%, in favour of the majority spin.", "A plasma frequency under 0.2 eV may be mostly the k-mesh's noise.", "The remaining notes are on the crystal's structure and ground state.", "The magnetic order is undecided, since the runs disagree on how the lowest states rank.", "The ground state's Fermi level lies less than 0.1 eV below a gap of about 0.4 eV, with 2 holes between them for every 15 atoms."]}, "run_times": {"this_property": ["r²SCAN+rVV10 single point with band energies, 5 runs (15 atoms, 6×6×6 k-mesh, spin-polarised): from 2.0 min (bands at 57 k-points) to 5.6 min (bands at 320 k-points) on 16 vCPUs (Intel Xeon), summing to 15 min.", "BoltzTraP2, band interpolation and Boltzmann transport, 3 runs (15 atoms, 8 bands): from 3 s (57 irreducible k-points) to 3 s (400 irreducible k-points) on 4 vCPUs, summing to 9 s.", "Together these used 4.0 vCPU-hours."]}}